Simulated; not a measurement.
{"formula": "CdZn4Se4S", "space_group": "Imm2", "property": "Seebeck coefficient against doping and temperature", "of": {"carriers": "electrons"}, "method": {"name": "Boltzmann equation at a constant relaxation time, on r²SCAN's bands with spin–orbit coupling", "program": "The DFT code and BoltzTraP2 26.3.1", "known_error": "In our only tests with gaps over 1 eV in r²SCAN, on three oxides and TiCoSb, whose gaps reach 2.2 eV, it fell short of all 14 measured coefficients, typically by a third. Our checks add no k-points between the lines that a note describes, so a value can occasionally be off by several times what they show, above all where many bands cross near an edge, as in a supercell."}, "notes": ["Each mass is that of one parabolic band with as many electrons and the same conductivity or Seebeck coefficient.", "The values without an axis are for grains of all orientations side by side.", "While one sign of carrier conducts, the coefficient depends on how the relaxation time changes with energy, and not on its length. The second set of values has scattering in proportion to the density of states, which in doped crystals missed measurements by more, nearly always falling short, and sometimes had the wrong sign.", "The highest power factor is sought among the dopings of 10¹⁷ to 10²¹ per cm³ that give the coefficient the carriers' own sign, and leave the Fermi level within 0.5 eV of the gap.", "Doping only moves the Fermi level in the static crystal's bands, which is crude at 10²¹ per cm³. Phonon drag and polarons are left out, and whether the crystal can be so doped or so heated isn't calculated.", "The remaining notes are on the crystal's structure and ground state.", "The gap in r²SCAN is typically 20 to 30% too narrow, by our tests."], "caution": "Some of these results are doubtful; see the notes after them.", "structure": {"cell": {"a": 4.03, "b": 20.11, "c": 5.722}, "sites": [["Cd", "2a", 0, 0, 0], ["Zn", "4d", 0, 0.203, 0.0213], ["Zn", "4d", 0, 0.4007, 0.0198], ["Se", "4d", 0, 0.105, 0.2758], ["Se", "4d", 0, 0.3016, 0.2743], ["S", "2b", 0, 0.5, 0.2309]], "relaxed_in": "r²SCAN", "starting_structure": "a calculated one from the Materials Project"}, "values": {"net_doping_per_cm3": [1e+18, 1e+19, 1e+20, 1e+21], "seebeck_coefficient_microvolt_per_K": {"300 K": [-238, -85, -23, null], "600 K": [-328, -150, -46, null], "900 K": [-384, -197, -68, null]}, "seebeck_coefficient_with_scattering_by_density_of_states_microvolt_per_K": {"300 K": [-192, -51, -6, null], "600 K": [-274, -101, -13, null], "900 K": [-325, -141, -22, null]}, "seebeck_coefficient_by_axis_microvolt_per_K": {"a": {"300 K": [-238, -84, -23, null], "600 K": [-328, -149, -45, null], "900 K": [-384, -197, -68, null]}, "b": {"300 K": [-238, -85, -23, null], "600 K": [-328, -150, -46, null], "900 K": [-384, -198, -69, null]}, "c": {"300 K": [-238, -85, -23, null], "600 K": [-328, -150, -46, null], "900 K": [-384, -198, -68, null]}}, "conductivity_over_relaxation_time_1e18_per_ohm_m_s": {"300 K": [0.2, 1.8, 13, null], "600 K": [0.19, 1.8, 13, null], "900 K": [0.17, 1.7, 13, null]}, "conductivity_over_relaxation_time_by_axis_1e18_per_ohm_m_s": {"a": {"300 K": [0.2, 1.9, 13, null], "600 K": [0.19, 1.8, 13, null], "900 K": [0.17, 1.7, 12, null]}, "b": {"300 K": [0.2, 1.8, 13, null], "600 K": [0.19, 1.8, 13, null], "900 K": [0.17, 1.7, 13, null]}, "c": {"300 K": [0.2, 1.9, 13, null], "600 K": [0.19, 1.8, 13, null], "900 K": [0.17, 1.7, 13, null]}}, "undoped_seebeck_coefficient_microvolt_per_K": {"900 K": -650}, "undoped_seebeck_coefficient_with_scattering_by_density_of_states_microvolt_per_K": {"900 K": -924}, "undoped_seebeck_coefficient_by_axis_microvolt_per_K": {"a": {"900 K": -607}, "b": {"900 K": -702}, "c": {"900 K": -643}}, "undoped_conductivity_over_relaxation_time_1e18_per_ohm_m_s": {"900 K": 0.00016}, "undoped_conductivity_over_relaxation_time_by_axis_1e18_per_ohm_m_s": {"a": {"900 K": 0.00017}, "b": {"900 K": 0.00016}, "c": {"900 K": 0.00016}}, "undoped_carriers_of_each_sign_per_cm3": {"900 K": 800000000000000.0}, "fermi_level_above_the_conduction_band_bottom_eV": {"300 K": [0.0, 0.12, 0.46, null], "600 K": [-0.06, 0.09, 0.45, null], "900 K": [-0.15, 0.06, 0.44, null]}, "conductivity_mass_in_electron_masses": {"300 K": [0.14, 0.15, 0.22, null], "600 K": [0.15, 0.16, 0.22, null], "900 K": [0.16, 0.17, 0.22, null]}, "seebeck_mass_in_electron_masses": {"300 K": [0.13, 0.14, 0.16, null], "600 K": [0.14, 0.14, 0.17, null], "900 K": [0.14, 0.15, 0.17, null]}, "highest_power_factor_over_relaxation_time_1e10_W_per_m_K2_s": {"300 K": 1.4, "600 K": 4.0, "900 K": 7.1}, "doping_at_that_power_factor_per_cm3": {"300 K": 4e+18, "600 K": 1e+19, "900 K": 2e+19}, "seebeck_coefficient_at_that_power_factor_microvolt_per_K": {"300 K": -134, "600 K": -135, "900 K": -137}, "gap_of_these_bands_eV": 1.66}, "ground_state": {"method": "r²SCAN", "program": "dft", "energy_above_hull_meV_per_atom": 13, "magnetic_order": "none"}, "notes_on_the_results": {"notes": ["The bands have a gap of 1.66 eV, against a gap of 1.75 eV without spin–orbit coupling.", "Within 0.3 eV of their bottom, the conduction bands have minima at Γ (one valley).", "The sums count the calculated bands' states within 1.2 eV of the band edges, with BoltzTraP2's limit on the Fermi function's argument (fd._FD_XMAX) set to 60. For the second set, our script finds the mean squared velocity at each energy in bins of 0.005 meV, on up to eight randomly shifted k-meshes.", "BoltzTraP2 interpolated the bands from 746 k-points that symmetry leaves distinct, and misses further points near the edges by about 1 meV. The crystal's lattice planes lie up to 10.1 Å apart, so each k-point near a band edge was put on a line of 16 across the zone, at right angles to those planes. As a check, the sums were repeated with lines of half as many, and with a Fourier series that is smoother from one line to the next, each time with other random shifts. That changes the given tables of Seebeck coefficients and conductivities by 4% or less, with a coefficient's size taken as at least 86 μV/K and at most 500.", "The undoped values hang on the gap, and the coefficient above all on the assumption that electrons and holes have the same relaxation time. At 900 K they hold only for a perfect crystal, since a real one's defects can outnumber so few carriers. At 300 and 600 K so few carriers cross the gap that they aren't given.", "A null Seebeck coefficient at one doping is where the Fermi level would lie over 0.5 eV beyond the gap, which wasn't calculated."]}, "run_times": {"this_property": ["r²SCAN+SOC single point with band energies (10 atoms, 40 k-points, bands at 40 k-points): 1.8 min on 4 vCPUs (Intel Xeon 6975P-C).", "r²SCAN+SOC single point with band energies, 6 runs (10 atoms, 40 k-points): from 15 s (bands at 27 k-points) to 4.3 min (bands at 188 k-points) on 16 vCPUs, summing to 10 min.", "BoltzTraP2, band interpolation and Boltzmann transport, 3 runs (10 atoms, 14 bands): from 24 s to 34 s (both of those: 746 irreducible k-points) on 4 vCPUs (AMD EPYC), summing to 91 s.", "BoltzTraP2, band interpolation and search for valleys (10 atoms, 14 bands, 188 irreducible k-points): 8 s on 4 vCPUs (Intel Xeon).", "Together these used 2.9 vCPU-hours."]}}